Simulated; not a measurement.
{"formula": "Ag3Zn12Al", "space_group": "P4/mmm", "property": "orbital make-up of the electronic states", "method": {"name": "r²SCAN, with Löwdin's projections of the states", "program": "our DFT code", "known_error": "In our tests on 61 crystals, our DFT code and VASP agreed within 0.05 eV on a centre and 1 point on a share nine times in ten, but another choice of orbitals often changes a share by 10 to 60% of itself, and typically moves a centre by 0.1 eV, or by 0.3 for an early metal's d and 0.7 for a metal's p."}, "notes": ["Our DFT code projects the states on free atoms' orbitals, made orthogonal by Löwdin's method, and our own script averages over energy, so counts and shares are approximate.", "A shell's centre is the mean energy of the middle 80% of its filled states, over all its element's atoms, and its marks are the means around their 10% and 90% points. Its count includes its share of the bonds, so a formally empty shell has one too.", "In our tests against measurement (in arXiv:1505.05245 and arXiv:2007.11150), r²SCAN put the d states of Zn and Cd 1.6 to 3.2 eV too high.", "Energies are from the Fermi level, and states are counted down to −12 eV, or −17 for Zn 3d and Al 3p. A shell may have gaps between its marks, so its centre is a mean and needn't be a level. Weight in a distant band can pull a mark far out, and the centre too.", "Densities of states are of both spins, and are converged to about 5%, except beside narrow peaks and in dips. Those at the Fermi level are averaged over about 0.1 eV, so beside a steep edge they take in its tail."], "caution": "Some of these results are doubtful; see the notes after them.", "structure": {"cell": {"a": 3.881, "c": 15.766}, "sites": [["Ag", "1a", 0, 0, 0], ["Ag", "2g", 0, 0, 0.2502], ["Zn", "1c", 0.5, 0.5, 0], ["Zn", "1d", 0.5, 0.5, 0.5], ["Zn", "2h", 0.5, 0.5, 0.2484], ["Zn", "4i", 0, 0.5, 0.1246], ["Zn", "4i", 0, 0.5, 0.3775], ["Al", "1b", 0, 0, 0.5]], "relaxed_in": "r²SCAN", "starting_structure": "a calculated one from the Alexandria database"}, "values": {"filled_shells": {"Ag 4d": {"electrons_per_atom": 9.8, "centre_eV": -5.75, "lower_mark_eV": -7.3, "upper_mark_eV": -4.8}, "Zn 3d": {"electrons_per_atom": 10.0, "centre_eV": -8.0, "lower_mark_eV": -8.5, "upper_mark_eV": -7.4}, "Al 3p": {"electrons_per_atom": 3.4, "centre_eV": -4.31, "lower_mark_eV": -8.8, "upper_mark_eV": -0.9}}, "states_at_the_fermi_level_per_eV_per_atom": 0.3, "mean_states_per_eV_per_atom_in_ranges_from_the_fermi_level": {"−1.5 to 0 eV": 0.26, "−0.3 to 0 eV": 0.28, "0 to 0.3 eV": 0.3, "0 to 1.5 eV": 0.28}, "shares_at_the_fermi_level_percent": {"Al 3p": 7, "Ag 4d": 4, "Zn 3d": 2, "the rest": 88}, "states_at_the_fermi_level_per_eV_per_atom_of_its_element": {"Ag 4d": 0.056, "Zn 3d": 0.009, "Al 3p": 0.31}}, "ground_state": {"method": "r²SCAN", "program": "our DFT code", "energy_above_hull_meV_per_atom": 52, "magnetic_order": "none"}, "notes_on_the_results": {"notes": ["Within 1.5 eV of the Fermi level the density of states, per eV and atom and averaged over about 0.1 eV, is highest (0.31) at +0.10 eV. Within 1.5 eV of the Fermi level it is lowest (0.20) at −1.00 eV.", "The rest of the states lies in shells that aren't named, such as most elements' outer s, or in no orbital, as between the atoms. At the Fermi level it is so large that the named shells are a poor description. Most metals' empty p shells aren't projected on, so their neighbours' counts and shares take in part of that weight."]}, "run_times": {"this_property": ["Our DFT code, r²SCAN single point with density of states (16 atoms, 243 k-points, 1,445-point k-mesh for the density of states): 31 s on 16 vCPUs (AMD EPYC)."]}}